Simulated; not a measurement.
{"formula": "C6H5NO4S", "space_group": "P2_1/c", "property": "orbital make-up of the electronic states", "method": {"name": "r²SCAN+rVV10, with Löwdin's projections of the states", "program": "our DFT code", "known_error": "In our tests on 61 crystals, our DFT code and VASP agreed within 0.05 eV on a centre and 1 point on a share nine times in ten, but another choice of orbitals often changes a share by 10 to 60% of itself, and typically moves a centre by 0.1 eV, or by 0.3 for an early metal's d and 0.7 for a metal's p."}, "notes": ["Our DFT code projects the states on free atoms' orbitals, made orthogonal by Löwdin's method, and our own script averages over energy, so counts and shares are approximate.", "A shell's centre is the mean energy of the middle 80% of its filled states, over all its element's atoms, and its marks are the means around their 10% and 90% points. Its count includes its share of the bonds, so a formally empty shell has one too.", "Energies are from the valence-band top, and states are counted down to −12 eV. A shell may have gaps between its marks, so its centre is a mean and needn't be a level. Weight in a distant band can pull a mark far out, and the centre too.", "The shares of the highest filled and the lowest empty state are means over any states that are degenerate with them. Those within 0.3 eV can differ, since a flatter band nearby can outweigh that state.", "The rest of the states lies in shells that aren't named, such as most elements' outer s, or in no orbital, as between the atoms.", "The remaining notes are on the crystal's structure and ground state.", "In a crystal of molecules, the gap in r²SCAN+rVV10 was typically 35 to 45% narrower than by G₀W₀ in our tests."], "caution": "Some of these results are doubtful; see the notes after them.", "structure": {"cell": {"a": 4.637, "b": 5.701, "c": 26.866, "beta": 94.94}, "sites": [["C", "4e", 0.0484, 0.1604, 0.3713], ["C", "4e", 0.1444, 0.02, 0.6183], ["C", "4e", 0.1526, 0.1398, 0.325], ["C", "4e", 0.1559, 0.2536, 0.0392], ["C", "4e", 0.1801, 0.1723, 0.6586], ["C", "4e", 0.2808, 0.0447, 0.5703], ["H", "4e", 0.1096, 0.1971, 0.8966], ["H", "4e", 0.2068, 0.0686, 0.9818], ["H", "4e", 0.2513, 0.6157, 0.0481], ["H", "4e", 0.305, 0.2545, 0.3088], ["H", "4e", 0.514, 0.0745, 0.5762], ["O", "4e", 0.0613, 0.6461, 0.4508], ["O", "4e", 0.2982, 0.2084, 1.0001], ["O", "4e", 0.3744, 0.0231, 0.2042], ["O", "4e", 0.4773, 0.0597, 0.1269], ["N", "4e", 0.3532, 0.1258, 0.1633], ["S", "4e", 0.0156, 0.5957, 0.7924]], "relaxed_in": "r²SCAN+rVV10", "starting_structure": "a measured one from the Crystallography Open Database"}, "values": {"filled_shells": {"C 2p": {"electrons_per_atom": 2.6, "centre_eV": -4.73, "lower_mark_eV": -9.0, "upper_mark_eV": -0.6}, "H 1s": {"electrons_per_atom": 0.6, "centre_eV": -5.86, "lower_mark_eV": -10.0, "upper_mark_eV": -3.1}, "O 2p": {"electrons_per_atom": 4.5, "centre_eV": -3.67, "lower_mark_eV": -8.3, "upper_mark_eV": -1.1}, "N 2p": {"electrons_per_atom": 1.9, "centre_eV": -7.61, "lower_mark_eV": -8.9, "upper_mark_eV": -6.1}, "S 3p": {"electrons_per_atom": 3.7, "centre_eV": -3.17, "lower_mark_eV": -7.4, "upper_mark_eV": -0.5}}, "shares_within_0.3_eV_of_the_valence_band_top_percent": {"C 2p": 80, "O 2p": 15, "S 3p": 2, "N 2p": 1, "the rest": 1}, "shares_within_0.3_eV_of_the_conduction_band_bottom_percent": {"O 2p": 37, "C 2p": 30, "N 2p": 23, "S 3p": 7, "H 1s": 1, "the rest": 3}, "shares_of_the_highest_filled_state_percent": {"C 2p": 83, "O 2p": 15, "the rest": 1}, "shares_of_the_lowest_empty_state_percent": {"O 2p": 35, "C 2p": 33, "N 2p": 22, "S 3p": 6, "H 1s": 1, "the rest": 4}}, "ground_state": {"method": "r²SCAN+rVV10", "program": "our DFT code", "energy_above_hull_meV_per_atom": 391, "magnetic_order": "none"}, "notes_on_the_results": {"notes": ["What a shell has below the lowest energy that is counted, as in the 2s bands of N, O and F, is left out, so its count can be short. That limit may run through a band here, so the marks and centres of H 1s may depend on it.", "The remaining notes are on the crystal's structure and ground state.", "Its volume ends 5% smaller than in the measured structure from which it began. The calculation leaves out thermal and zero-point expansion."]}, "run_times": {"this_property": ["Our DFT code, r²SCAN+rVV10 single point with density of states (68 atoms, 90 k-points, 360-point k-mesh for the density of states): 2.3 min on 16 vCPUs (AMD EPYC)."]}}